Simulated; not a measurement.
{"formula": "LuPd", "space_group": "Pm-3m", "property": "relaxed structure and ground state", "method": {"name": "OFR2", "program": "VASP 6.6.1", "in_general": "The crystal is relaxed with density functional theory in VASP, a plane-wave PAW code, using OFR2, a meta-GGA functional that takes the density's Laplacian in place of the orbitals' kinetic energy, with spin. DFT starts from a learned potential's guess (PET-MAD or PET-OMat) where that lies near the starting structure, and from the starting structure too where the guess goes far. A few collinear magnetic orders are tried wherever a moment survives, and the relaxation keeps the starting symmetry unless such an order lowers it. All this is at 0 K, for perfectly ordered crystals, without zero-point energy, spin–orbit coupling, a Hubbard U or long-range dispersion forces. VASP gives the energies, forces and stresses, and our own optimiser moves the atoms and the cell, with the stress corrected for the finite cutoff. In our tests 14 of 17 magnets with up to four atoms gave a result, for 4 to 38 core-hours each, and most larger ones hadn't after three hours on 16 CPUs. Its stress missed its energy's slope by enough to move the volumes of elemental H, Mn and Fe by 4 to 5%, and its forces on Zr were noisy by up to 0.08 eV/Å. Two elements that it doesn't take here converged in it to energies that seem too low by over 0.1 eV per atom, and a compound could do the same.", "caveats": ["In our tests this functional took one or more elements, which it isn't run on, to energies that seem too low by over 0.1 eV per atom. A compound could do the same."]}, "values": {"volume_Å3_per_atom": 19.58, "density_g_per_cm3": 11.93, "formation_energy_eV_per_atom": -0.906, "band_gap_eV": 0.0, "magnetic_order": "none"}, "structure": {"cell": {"a": 3.396}, "sites": [["Lu", "1a", 0, 0, 0], ["Pd", "1b", 0.5, 0.5, 0.5]], "relaxed_in": "OFR2", "starting_structure": "a measured one from the Crystallography Open Database", "before_relaxation": {"space_group": "Pm-3m", "cell": {"a": 3.422}, "sites": [["Lu", "1a", 0, 0, 0], ["Pd", "1b", 0.5, 0.5, 0.5]]}}, "measured": ["Measured at an unlisted temperature: a = 3.422 Å (Walter and Wohlleben, Physical Review B 35, 3576, 1987; COD 1523057). The relaxed volume is 2.3% smaller."], "notes_on_the_results": {"notes": ["Relaxed LuPd: space group Pm-3m, 2 atoms in the primitive cell, 19.58 Å³ per atom, 11.93 g/cm³", "Neighbours: Lu has 8 Pd at 2.94 Å and 6 Lu at 3.40 Å. Pd has 8 Lu at 2.94 Å and 6 Pd at 3.40 Å.", "Formation energy: −0.906 eV per atom, from hcp Lu (space group P6_3/mmc) and fcc Pd (space group Fm-3m, ferromagnetic in OFR2, unlike the real metal).", "Magnetism: no moments. No lower state came from starting with parallel spins.", "Band gap (OFR2): none, so it is a metal. The density of states at the Fermi level, averaged over about 0.1 eV, is 0.56 per eV per atom."]}, "run_times": {"this_calculation": ["VASP, OFR2 single point, 3 runs (2 atoms, light settings): from 46 s (108 k-points, spin-polarised) to 80 s (11×11×11 k-mesh, spin-polarised) on 4 vCPUs (AMD EPYC), summing to 2.9 min.", "The learned potential PET-OMat, finite-difference Hessian to precondition DFT's relaxation, 2 runs (2 atoms): 8 s each on 4 vCPUs (AMD EPYC).", "VASP, OFR2 relaxation (2 atoms, 1,372 k-points, 3 steps): 2.1 min on 4 vCPUs (Intel Xeon).", "VASP, OFR2 relaxation (2 atoms, 2,916 k-points, 3 steps): 2.0 min on 16 vCPUs (Intel Xeon).", "VASP, OFR2 single point with band energies (2 atoms, 1,024 k-points, bands at 118 k-points): 1.9 min on 4 vCPUs (AMD EPYC).", "Together these used 60 vCPU-minutes."]}}